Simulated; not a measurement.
{"formula": "Ca2Pt3O8", "space_group": "R-3m", "property": "electronic permittivity and Born charges", "method": {"name": "HSE06 perturbation theory, with the ions held, on the structure from r²SCAN", "program": "dft", "known_error": "In our tests of HSE06 on 19 crystals without moments, the electronic permittivity was typically 2% from the measured one, and at worst 35% too low."}, "notes": ["The indices and the reflectance, at normal incidence, hold well below the gap and above the vibrations, and the polarisability is by Clausius and Mossotti's relation. A single permittivity is a mean over directions, and the single index and the reflectance follow from the mean electronic permittivity. The principal indices are listed lowest first, and the birefringence is their spread.", "Tensors have x along a and y in the plane of a and b, and a Born tensor is that of the atom at its site's listed position, with a row for each direction of the field. An element's sites are numbered in the structure's order.", "The structure's stability wasn't tested in HSE06.", "The values leave out spin–orbit coupling.", "The remaining notes are on the crystal's structure and ground state.", "In our tests on compounds of Rh, Ir, Pd, Pt or Au with oxygen or a halogen, the gap in r²SCAN was typically 30 to 50% narrower than HSE06's, which may itself be too wide."], "caution": "Some of these results are doubtful; see the notes after them.", "structure": {"cell": {"a": 6.223, "c": 15.366}, "sites": [["Ca", "6c", 0, 0, 0.3548], ["Pt", "9d", 0.5, 0, 0.5], ["O", "6c", 0, 0, 0.1045], ["O", "18h", 0.149, 0.851, 0.2377]], "relaxed_in": "r²SCAN", "starting_structure": "a measured one from the Crystallography Open Database"}, "values": {"electronic_permittivity": 4.74, "refractive_index": 2.18, "principal_refractive_indices": [1.837, 2.329, 2.329], "birefringence": 0.492, "reflectance_below_the_gap": 0.137, "electronic_polarisability_Å3_per_formula_unit": 22.8, "electronic_permittivity_tensor": [[5.42, 0, 0], [0, 5.42, 0], [0, 0, 3.38]], "born_charges_e": [{"site": "Ca", "mean": 2.52, "tensor": [[2.12, 0, 0], [0, 2.12, 0], [0, 0, 3.32]]}, {"site": "Pt", "mean": 3.18, "tensor": [[2.78, 0, 0], [0, 5.54, 1.14], [0, 0.78, 1.22]]}, {"site": "O1", "mean": -1.78, "tensor": [[-2.4, 0, 0], [0, -2.4, 0], [0, 0, -0.53]]}, {"site": "O2", "mean": -1.84, "tensor": [[-1.61, -0.66, -0.38], [-0.66, -2.37, 0.22], [-0.44, 0.25, -1.54]]}]}, "ground_state": {"method": "r²SCAN", "program": "dft", "energy_above_hull_meV_per_atom": 0, "magnetic_order": "none"}, "notes_on_the_results": {"notes": ["Where the gap without exact exchange is narrow or closed, as it is here, HSE06's electronic permittivity can be far off.", "The remaining notes are on the crystal's structure and ground state.", "Learned potentials relaxed some other structures of this formula and put them higher, and DFT didn't calculate them, so one may still be lower."]}, "run_times": {"this_property": ["HSE06 single point (13 atoms, 3×3×3 k-mesh): 9 s on 16 vCPUs (AMD EPYC).", "HSE06 DFPT permittivity and Born charges with their ground state (13 atoms, 3×3×3 k-mesh): 99 s on 16 vCPUs (AMD EPYC).", "Together these used 29 vCPU-minutes."]}}